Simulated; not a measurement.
{"material": "amorphous As₁₆Ge₁₅Te₆₉", "family": "infrared chalcogenide glasses", "design": {"base": "Te", "second": "Ge", "second_percent": 15, "third": "As", "third_percent": 16, "fourth": null, "fourth_percent": 0}, "nominal_atomic_percent": {"As": 16.0, "Ge": 15.0, "Te": 69.0}, "method": "One cell of this glass, which learned potentials quenched from the melt and DFT then relaxed. One cell's values scatter about the glass's. The melts were cooled under a load, which was chosen to bring six trial glasses near their measured densities. So fast a quench leaves more disorder than a real glass has, and the composition may really crystallise or unmix. VASP then calculated the cells in r²SCAN+rVV10 at one k-point, without spin. A cell counts as relaxed if no force is over 0.15 eV/Å. A learned potential proposes how the ions follow a strain or a field, and directions in which it slides are pinned. That can leave one cell's modulus a fifth too high. The moduli are Voigt's averages, an upper bound. Neighbours are counted within 0.4 Å of the sum of their covalent radii but not across four-membered rings, and their means are over the atoms. The mean bond length averages each kind of bond's median. The formation energy is from the elements' crystals and molecules, whose runs had their own cutoff and k-meshes, with no correction. The electrons' responses are plain r²SCAN's. The spectrum is of independent electrons on a finer mesh, with the empty bands raised by HSE06's shift. Tauc's line is fitted where α is 100,000 to 400,000 per cm. The index is at 1550 nm, from that spectrum alone. The index leaves out the defects' absorption, below the Tauc gap or under 0.25 eV in r²SCAN. A nearly gapless cell's index can be a fifth from the others'.", "check_against_measurements": {"summary": "Against measurements on chalcogenide films and glasses, this method's mean error, and its root-mean-square error in a change, were: density 3% low and 4% (32 cases, and 1 with no value); Young's modulus 14% low and 20% (32 cases); index 7% high and 11% (18 cases); dielectric constant κ 4% high and 24% (8 cases, and 2 with no value); Tauc gap 22% low and 29% (27 cases). Over amorphous materials of all sorts, they were 1% high and 2% for 50 bond lengths, and 1% high and 13% for 53 coordination numbers. Between like materials the Tauc gap did no better than predicting no change. There were too few cases to judge dielectric constant κ. No formation energy or thermal conductivity was compared.", "properties": {"density": {"bar": "met", "least_change_taken_as_resolved": "10%"}, "Young's modulus": {"bar": "missed, with an error in a change of 20%, against a bar of 13% and 44% for predicting no change", "least_change_taken_as_resolved": "22%"}, "refractive index": {"bar": "missed, with an error in a change of 11%, against a bar of 3.5% and 22% for predicting no change", "least_change_taken_as_resolved": "13%"}, "mean bond length": {"bar": "missed, with an error in a change of 2.7% among films, against a bar of 2% and 22% for predicting no change", "least_change_taken_as_resolved": "4%"}, "mean coordination number": {"bar": "missed, with an error in a change of 13% (15% among films), against a bar of 10% and 69% for predicting no change", "least_change_taken_as_resolved": "17%"}}, "failed": {"Tauc gap, between like materials": "an error in a change of 29%, against a bar of 9% and 24% for predicting no change"}}, "atoms_in_the_cell": {"As": 16, "Ge": 15, "Te": 69}, "density_g_per_cm3": 5.474, "youngs_modulus_gpa": 19.266, "mean_coordination": 2.62, "mean_bond_length_angstrom": 2.708, "formation_energy_ev_per_atom": 0.095, "bulk_modulus_gpa": 17.289, "shear_modulus_gpa": 7.329, "failures": [], "structure_from_the_learned_potential": {"cubic_cell_side_angstrom": 14.908, "positions_angstrom": {"As": [[11.019, 9.631, 13.082], [10.957, 0.156, 7.975], [0.09, 9.697, 10.177], [2.292, 12.413, 1.691], [11.916, 4.199, 2.283], [5.102, 7.415, 3.529], [4.059, 5.213, 3.901], [12.992, 10.934, 13.953], [5.384, 1.796, 5.631], [14.754, 12.024, 2.053], [3.951, 9.157, 9.839], [0.92, 3.457, 3.716], [4.949, 8.355, 5.845], [11.076, 5.831, 8.408], [2.247, 10.575, 11.064], [5.767, 11.986, 7.211]], "Ge": [[3.741, 10.746, 7.962], [6.838, 0.7, 0.373], [3.619, 2.84, 14.244], [0.601, 0.058, 14.307], [11.267, 7.126, 5.184], [1.671, 6.702, 11.788], [6.057, 10.216, 10.62], [11.341, 13.05, 4.071], [13.36, 6.935, 14.391], [8.963, 11.504, 1.484], [13.674, 1.187, 5.656], [4.807, 2.197, 10.488], [3.778, 5.769, 9.339], [6.169, 12.013, 13.86], [7.347, 6.693, 4.275]], "Te": [[7.715, 2.466, 9.51], [1.616, 6.041, 3.413], [11.37, 10.609, 1.992], [14.819, 11.324, 8.054], [8.563, 13.38, 3.282], [9.876, 1.846, 13.542], [11.869, 13.342, 13.865], [8.673, 5.024, 2.754], [2.531, 9.392, 6.067], [9.479, 6.003, 13.486], [2.138, 1.238, 1.061], [1.997, 1.925, 7.135], [7.592, 14.864, 8.35], [12.036, 10.049, 7.177], [9.586, 7.999, 8.388], [5.96, 10.99, 4.757], [13.193, 0.191, 0.645], [0.715, 0.797, 11.81], [10.258, 4.659, 6.087], [4.315, 5.683, 6.609], [5.803, 4.047, 12.358], [14.445, 12.357, 4.688], [7.296, 1.149, 12.752], [10.748, 8.276, 0.472], [14.298, 3.131, 1.568], [13.552, 0.39, 8.112], [3.968, 0.608, 12.495], [2.91, 9.83, 1.568], [7.528, 6.733, 9.763], [7.442, 4.917, 0.26], [8.756, 12.133, 13.865], [2.271, 12.74, 8.764], [1.288, 6.832, 9.235], [8.635, 8.951, 4.54], [13.64, 9.546, 4.773], [1.36, 8.945, 13.044], [10.676, 14.298, 10.482], [12.34, 7.628, 11.956], [3.619, 12.671, 4.782], [0.045, 9.394, 2.087], [1.508, 12.546, 14.038], [10.553, 2.462, 9.495], [4.314, 0.517, 7.651], [7.336, 5.169, 6.454], [5.439, 12.642, 11.473], [13.711, 4.309, 10.809], [7.551, 8.448, 11.971], [7.277, 9.496, 1.914], [11.491, 0.851, 4.336], [13.043, 1.826, 11.765], [14.094, 3.778, 5.655], [2.901, 5.876, 0.297], [11.796, 4.645, 14.52], [13.699, 11.736, 11.456], [4.522, 0.2, 3.695], [10.512, 12.385, 6.568], [4.186, 6.407, 12.64], [5.445, 2.655, 1.412], [5.263, 9.685, 14.5], [11.085, 11.512, 10.366], [7.878, 0.908, 5.792], [0.349, 4.909, 13.125], [5.398, 13.507, 0.895], [13.124, 7.0, 7.28], [0.999, 0.276, 4.669], [9.291, 0.621, 1.299], [12.83, 6.504, 3.056], [2.553, 3.428, 9.812], [7.632, 10.735, 8.594]]}}, "structure_relaxed_by_dft": {"cubic_cell_side_angstrom": 14.985, "positions_angstrom": {"As": [[11.135, 9.622, 13.138], [10.894, 0.278, 8.193], [0.207, 9.855, 10.276], [2.231, 12.421, 1.643], [12.028, 4.207, 2.257], [5.078, 7.348, 3.547], [3.954, 5.201, 4.132], [13.115, 10.905, 14.068], [5.459, 1.75, 5.648], [14.768, 11.913, 2.025], [3.988, 9.233, 9.783], [0.851, 3.47, 3.807], [5.008, 8.519, 5.777], [11.235, 5.927, 8.399], [2.403, 10.766, 11.046], [5.869, 12.052, 7.082]], "Ge": [[3.83, 10.843, 7.913], [6.85, 0.645, 0.42], [3.637, 2.883, 14.221], [0.609, 0.061, 14.374], [11.414, 7.265, 5.127], [1.628, 6.802, 11.841], [6.11, 10.268, 10.558], [11.254, 13.07, 4.083], [13.5, 6.931, 14.407], [8.97, 11.469, 1.516], [13.6, 1.093, 5.662], [4.825, 2.4, 10.561], [3.679, 5.721, 9.346], [6.225, 12.082, 13.945], [7.375, 6.638, 4.266]], "Te": [[7.616, 2.694, 9.65], [1.483, 6.078, 3.685], [11.416, 10.639, 2.034], [14.962, 11.512, 8.107], [8.531, 13.309, 3.374], [10.038, 1.512, 13.757], [11.934, 13.335, 14.11], [8.673, 4.885, 2.77], [2.564, 9.515, 6.018], [9.688, 5.915, 13.629], [2.181, 1.337, 1.003], [1.933, 1.883, 7.112], [7.512, 0.067, 8.716], [12.231, 10.288, 7.296], [9.723, 8.095, 8.384], [5.992, 10.947, 4.635], [13.402, 14.95, 0.842], [0.509, 0.737, 11.858], [10.38, 4.803, 6.091], [4.44, 5.725, 6.709], [5.7, 4.402, 12.257], [14.431, 12.386, 4.655], [7.389, 1.056, 12.89], [10.776, 8.264, 0.434], [14.451, 3.153, 1.567], [13.505, 0.333, 8.144], [4.152, 0.714, 12.525], [2.853, 9.866, 1.522], [7.613, 6.856, 9.689], [7.534, 4.68, 0.259], [8.817, 12.181, 13.986], [2.416, 12.805, 8.92], [1.228, 6.958, 9.279], [8.679, 8.921, 4.562], [13.378, 9.679, 4.736], [1.3, 9.034, 13.073], [10.739, 14.27, 10.651], [12.505, 7.663, 11.989], [3.633, 12.729, 4.734], [0.04, 9.276, 2.11], [1.601, 12.663, 14.022], [10.544, 2.697, 9.325], [4.249, 0.509, 7.606], [7.458, 5.178, 6.492], [5.528, 12.65, 11.511], [13.758, 4.424, 10.802], [7.508, 8.503, 11.941], [7.336, 9.396, 1.901], [11.477, 0.811, 4.225], [12.993, 1.861, 11.622], [14.0, 3.703, 5.657], [2.749, 5.941, 0.378], [11.943, 4.549, 14.554], [13.934, 11.84, 11.687], [4.512, 0.197, 3.692], [10.495, 12.407, 6.574], [4.076, 6.616, 12.98], [5.463, 2.693, 1.366], [5.38, 9.738, 14.587], [11.361, 11.607, 10.446], [7.848, 0.703, 6.072], [0.32, 4.92, 13.133], [5.39, 13.518, 0.932], [13.27, 7.1, 7.212], [0.88, 0.241, 4.685], [9.297, 0.558, 1.397], [12.959, 6.485, 3.052], [2.459, 3.402, 9.797], [7.718, 10.877, 8.566]]}}, "run_times": ["melt and quench on a learned NEP in LAMMPS, and an anneal on PET-MAD-S 1.6, 6 runs (100 atoms): 1,087 to 1,128 s each on 4 vCPUs (AMD EPYC).", "r²SCAN+rVV10 relaxation in VASP, 6 runs (100 atoms): 748 to 6,230 s each on 16 vCPUs (AMD EPYC, Intel Xeon).", "r²SCAN response to a field in VASP, 2 runs (100 atoms): 1,958 to 3,126 s each on 16 vCPUs (AMD EPYC, Intel Xeon).", "r²SCAN+rVV10 force constants in VASP, 2 runs (100 atoms): 816 to 864 s each on 16 vCPUs (Intel Xeon).", "r²SCAN+rVV10 elastic constants in VASP, 6 runs (100 atoms): 903 to 4,911 s each on 16 vCPUs (AMD EPYC, Intel Xeon).", "HSE06 levels in VASP, 4 runs (100 atoms): 171 to 298 s each on 16 vCPUs (AMD EPYC, Intel Xeon).", "r²SCAN optical spectrum in VASP, 4 runs (100 atoms): 471 to 770 s each on 16 vCPUs (AMD EPYC).", "r²SCAN response to a field in VASP, with no result, 2 runs: 154 to 8,728 s each on 16 vCPUs (AMD EPYC, Intel Xeon)."]}